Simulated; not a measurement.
{"series": "Loss of OEt from W(OEt)Z5 as a radical, in the gas", "what_changes": "the ligand Z, which stays", "about": "These values are gathered from the members' own records, and the series may have further members that aren't given here. A pair of members is compared in the methods that have both. The methods disagree on it if two put it in opposite orders, each by more than any stated margin, and it's otherwise too close to tell if one is within that margin. Signs are counted likewise. A percentage is null where the mean size is within the margin. Agreement between methods doesn't show that they're right.", "quantities": [{"quantity": "the reaction's enthalpy at 298 K, in kJ/mol", "methods_and_checks": ["Single points, in Gaussian bases, on PBE0-D3(BJ) structures, with shared vibrational and spin–orbit terms. CCSD(T) is in a triple-zeta basis, with MP2's correction to quadruple zeta. A member may never have been made. The check that follows covers only the members that are marked as within it. On 30 measured transition metals' bond enthalpies (nearly all to F, Cl or methyl, and none of them to Zr or Hf), ωB97M-V is off by a mean of 18 kJ/mol (4.8%), and passes the marks that were set beforehand."], "members": [{"member": "WF5(OEt) (Z = F)", "note": "ωB97M-V's reaction energy is 33 kJ/mol below CCSD(T)'s 420 (both electronic), so the main value is unsure.", "ωB97M-V": 362.1, "PBE0-D3(BJ)": 367.8, "r²SCAN-D4": 395.2, "ωB97M(2)": 388.8, "CCSD(T)": 395.5}, {"member": "WCl5(OEt) (Z = Cl)", "note": "ωB97M-V's reaction energy is 35 kJ/mol below CCSD(T)'s 307 (both electronic), so the main value is unsure. WCl5 has a degenerate ground state, whose spin–orbit lowering (about 13 kJ/mol to first order) is treated only roughly, and may be missed in part or wholly. Every method shares that error.", "ωB97M-V": 247.3, "PBE0-D3(BJ)": 259.6, "r²SCAN-D4": 282.3, "ωB97M(2)": 283.3, "CCSD(T)": 282.3}, {"member": "W(OEt)6 (Z = OEt, ethoxo)", "ωB97M-V": 297.6, "PBE0-D3(BJ)": 296.9, "r²SCAN-D4": 324.8, "ωB97M(2)": 321.6}], "agreement": {"margin": 4.0, "all methods": {"on_each_member's_sign": {"agree": 3, "disagree": 0}, "on_each_pair's_order": {"agree": 3, "disagree": 0}}, "PBE0-D3(BJ) against ωB97M-V": {"on_each_member's_sign": {"agree": 3, "disagree": 0}, "on_each_pair's_order": {"agree": 3, "disagree": 0}, "mean_difference": 5.77, "mean_absolute_difference_as_percent_of_the_mean_size": 2.1, "mean_absolute_difference_in_changes_between_members_as_percent_of_their_mean_size": 11.3}, "r²SCAN-D4 against ωB97M-V": {"on_each_member's_sign": {"agree": 3, "disagree": 0}, "on_each_pair's_order": {"agree": 3, "disagree": 0}, "mean_difference": 31.8, "mean_absolute_difference_as_percent_of_the_mean_size": 10.5, "mean_absolute_difference_in_changes_between_members_as_percent_of_their_mean_size": 6.8}, "ωB97M(2) against ωB97M-V": {"on_each_member's_sign": {"agree": 3, "disagree": 0}, "on_each_pair's_order": {"agree": 3, "disagree": 0}, "mean_difference": 28.9, "mean_absolute_difference_as_percent_of_the_mean_size": 9.6, "mean_absolute_difference_in_changes_between_members_as_percent_of_their_mean_size": 10.5}, "CCSD(T) against ωB97M-V": {"on_each_member's_sign": {"agree": 2, "disagree": 0}, "on_each_pair's_order": {"agree": 1, "disagree": 0}, "mean_difference": 34.2, "mean_absolute_difference_as_percent_of_the_mean_size": 11.2, "mean_absolute_difference_in_changes_between_members_as_percent_of_their_mean_size": 1.4}}}, {"quantity": "the length of the bond that breaks, in Å", "methods_and_checks": ["Relaxed in PBE0-D3(BJ), in the DFT code. On 33 measured gas-phase bond lengths, PBE0-D3(BJ) is off by a mean of 0.009 Å (0.5%), and passes the marks that were set beforehand."], "members": [{"member": "WF5(OEt) (Z = F)", "PBE0-D3(BJ)": 1.807}, {"member": "WCl5(OEt) (Z = Cl)", "PBE0-D3(BJ)": 1.81}, {"member": "W(OEt)6 (Z = OEt, ethoxo)", "PBE0-D3(BJ)": 1.93}]}]}